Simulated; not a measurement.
{"formula": "Sc2RuCu", "space_group": "P4/mmm", "property": "optical response and colour of a metal", "method": {"name": "r²SCAN", "program": "dft", "known_error": "In our tests on 21 metals, its reflectance near 633 nm missed the measured one by 4 percentage points in the median, but by 19 to 28 in copper, TiN and AuAl₂, and in an earlier test by 38 in VN."}, "notes": ["The spectrum is that of independent particles, without local fields or spin–orbit coupling. The free electrons' damping isn't calculated, but taken as 0.1 eV. The transitions between bands are smeared by 0.1 eV, and their lifetimes, which would smooth peaks and dips, are left out.", "A reflectance is a flat surface's at normal incidence, and the colour is that of its mirror reflection in daylight. They and ε are means over polarisations. The film is free-standing and has that mean ε, and the sunlight is AM1.5G. The sphere is far smaller than the wavelength, and a value for a range is a mean over photon energy.", "r²SCAN puts the filled d bands of Cu too high, so any transitions from them begin too low, in a true metal by some tenths of an eV.", "The lowest plasmon is taken as the first energy at which ε₁ rises through zero with an ε₂ under 2, or under 5 if that zero is sharp. The strongest peak of energy loss can lie far higher. Over 8 eV ε₁ often grazes zero, so the plasmon can be many eV wide, and another zero could have counted. Its energy hasn't been tested against measurement."], "values": {"unscreened_plasma_energy_of_free_electrons_eV": 5.41, "least_unscreened_plasma_energy_over_polarisations_eV": 5.3, "polarisation_of_plasmon_and_onset": "none, as they are those of the mean ε", "lowest_plasmon_eV": 12.73, "interband_onset_eV": null, "reflectance_percent": {"450 nm": 46, "550 nm": 47, "633 nm": 49, "650 nm": 50}, "permittivity_at_633_nm": {"ε1": 0.09, "ε2": 15}, "interband_ε2": {"0.5 eV": 50, "0.75 eV": 32, "1 eV": 23, "1.25 eV": 17, "1.5 eV": 14, "2 eV": 14, "3 eV": 12, "5 eV": 9.0}, "colour_CIELAB": {"L*": 74, "a*": 0, "b*": 2, "C*": 2}, "sunlight_absorbed_by_an_opaque_piece_percent": 42, "daylight_through_a_10_nm_film_percent": 30, "width_of_hyperbolic_range_eV": 0.0, "absorption_of_a_small_sphere_in_water_um2_per_um3": {"400 to 700 nm": 17, "700 to 1350 nm": 7.4}, "mean_interband_ε2_from_800_to_2500_nm": 26}, "structure": {"cell": {"a": 4.507, "c": 3.256}, "sites": [["Sc", "2e", 0, 0.5, 0.5], ["Ru", "1a", 0, 0, 0], ["Cu", "1c", 0.5, 0.5, 0]], "relaxed_in": "r²SCAN", "starting_structure": "a calculated one from the Open Quantum Materials Database"}, "ground_state": {"method": "r²SCAN", "program": "dft", "energy_above_hull_meV_per_atom": 24, "magnetic_order": "none"}, "notes_on_the_results": {"notes": ["The free electrons' plasma energy is 5.41 eV (5.5 across c and 5.3 along c). The mean ε₁ first rises through zero at 1.95 eV, but with an ε₂ of 15 that is too damped to count as a plasmon. The lowest zero that is sharp, or has little loss, is the plasmon at 12.73 eV.", "Up to 8 eV, the mean ε₂ of the transitions between bands has a local peak of 15 at 3.8 eV. It is already over 1 at 0.3 eV, the lowest energy that is looked at, so no onset is given. A clear window, in which it stays under 1 just above the plasmon, is looked for only where the plasmon lies under 5 eV.", "At 633 nm, by axis, ε is 0.95 + 14i across c and −1.6 + 16i along c. Depending on the polarisation, it reflects 47% across c and 52% along c, a contrast of 5 points.", "The absorption of a small sphere of it in water has no strong, clear peak between 0.5 and 5 eV, but rises to 59 μm² per μm³ by 5 eV. The sphere's plasmon needs ε₁ near −3.5 and a small ε₂.", "From 1.30 eV to 1.74 eV, ε₁ is negative for one polarisation and positive for another, and that is the widest of several such stretches. But to count as hyperbolic it has to be larger in size than ε₂ in both, and no such range is 0.05 eV wide. Within that stretch it comes nearest at 1.49 eV, where ε is −8.5 + 13i across c and 6.1 + 17i along c.", "The remaining notes are on the crystal's structure and ground state.", "The crystal lies 24 meV per atom above another structure of this formula, one from OQMD in space group P4/mmm too but with its atoms arranged differently."]}, "run_times": {"this_property": ["r²SCAN single point with independent-particle optics (4 atoms, 882 k-points, 441-point k-mesh for the optics, 66 bands, k·p interpolation between the k-points): 50 s on 4 vCPUs (AMD EPYC)."]}}